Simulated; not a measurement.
{"formula": "Nd3Co13B2", "space_group": "P6/mmm", "property": "magnetic ground state among collinear orders", "method": {"name": "r²SCAN", "program": "our DFT code", "known_error": "On metals of V to Ni other than oxides and halides in our tests, it told rightly whether a magnet has a net moment or is an antiferromagnet in 82 of 96, made strong magnets' net moments 14% too large on average, and gave moments to 13 of 22 that have no magnetic order. Its competing phases and elements may have used any of our builds. Put on one zero, their energies agreed within 0.13 meV per atom in nine of ten, but about one magnetic run in fifty ended in another state."}, "notes": ["The moments are spins alone, and a site's is that within a sphere whose radius is about 0.4 of its atom's shortest bond.", "A label such as Nd1 counts that element's sites, in the structure's order.", "Moments that are too large can reverse the polarisation's sign, as they do in iron.", "Nd is calculated as trivalent, with its 4f electrons held in the core, so their moment and levels are left out. Its PAW file is pslibrary's, regenerated with an added f projector that was set by agreement with VASP.", "r²SCAN puts the magnetic metals Cr, Fe and Co too low in energy beside many of their compounds, so one that has been made can seem unstable, most of all where that element is among its competing phases.", "In our tests r²SCAN made most magnetic metals' net moments too large, a few by over half. A weak moment can be several times too large, and even a large one may not be real."], "caution": "Some of these results are doubtful; see the notes after them.", "structure": {"cell": {"a": 5.101, "c": 10.603}, "sites": [["Nd", "1a", 0, 0, 0], ["Nd", "2e", 0, 0, 0.3215], ["Co", "3g", 0.5, 0, 0.5], ["Co", "4h", "1/3", "2/3", 0.3219], ["Co", "6i", 0.5, 0, 0.1364], ["B", "2c", "1/3", "2/3", 0]], "relaxed_in": "r²SCAN", "starting_structure": "a measured one from the Crystallography Open Database"}, "values": {"magnetic_order_without_4f_moments": "ferromagnetic", "kind_of_order_is_decided_in_this_method": false, "net_moment_without_4f_moments_μB_per_formula_unit": 17.17, "magnetisation_without_4f_moments_T": 0.84, "site_moments_without_4f_moments_μB": {"Nd1": -0.2, "Nd2": -0.22, "Co1": 1.87, "Co2": 1.93, "Co3": 1.14, "B": -0.08}, "spin_polarisation_at_fermi_level_percent_without_4f_moments": -58, "list_of_orders": [{"order": "parallel spins with another filling of the orbitals", "energy_meV_per_magnetic_atom": -5.1}, {"order": "parallel spins", "energy_meV_per_magnetic_atom": -4.7}, {"order": "spins opposed in none of the Co1–Co2 pairs at 2.39 Å, none of the Co2–Co3 pairs at 2.46 Å and all of the Co3–Co3 pairs at 2.89 Å", "energy_meV_per_magnetic_atom": 3.3}, {"order": "spins opposed in all of the Co1–Co2 pairs at 2.39 Å, none of the Co2–Co3 pairs at 2.46 Å and none of the Co3–Co3 pairs at 2.89 Å", "energy_meV_per_magnetic_atom": 124}]}, "ground_state": {"method": "r²SCAN", "program": "our DFT code", "energy_above_hull_meV_per_atom": 66}, "notes_on_the_results": {"notes": ["By their coarse meshes of k-points, the list's energies can be several meV off.", "The polarisation is averaged over about 0.1 eV, and is negative since it favours the minority spin.", "The magnetic order is undecided, since the lowest states are too close to rank with confidence. One of them has opposed spins and no net moment, and the values are for another.", "This is the lowest state found from 72 collinear starts. The list's distances and energies, per Co, are from rougher runs with fewer k-points, on the structure relaxed from parallel spins. With the two compared states relaxed and with the full k-points, the best other state lies 3.3 meV per Co higher. The list leaves out further states, from +59 up."]}}